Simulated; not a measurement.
{"formula": "C8H12FeN2O4S", "space_group": "Pmc2_1", "property": "band gap and magnetic moments under pressure", "method": {"name": "r²SCAN+rVV10, from cells of slightly less and more volume with the shape and atoms relaxed, at 0 K", "program": "dft", "known_error": "In our tests of r²SCAN on nine mostly stiff crystals without moments, the gap's dE/d ln V was on average 1.0 eV from the measured one and its dE/dP 7 meV per GPa, though a soft crystal's error per GPa can be many times that, and those tests say nothing of a magnet's slopes."}, "notes": ["The remaining notes are on the crystal's structure and ground state.", "Without a U, the gap in r²SCAN+rVV10 of a compound with moments on an open d shell can be several times too narrow.", "r²SCAN+rVV10 can choose the wrong magnetic order, or give one to a crystal that really has none."], "caution": "Some of these results are doubtful; see the notes after them.", "values": {"gap_slope_with_pressure_meV_per_GPa": -17.4, "gap_slope_with_log_volume_eV": 0.6, "least_direct_gap_slope_with_log_volume_eV": 0.6, "log_moment_slope_with_log_volume": 0.01, "hydrostatic_bulk_modulus_GPa": 34.4}, "structure": {"cell": {"a": 10.848, "b": 4.837, "c": 9.603}, "sites": [["N", "4c", 0.3438, 0.0664, 0], ["H", "2a", 0, 0.1346, 0.3644], ["H", "2a", 0, 0.6078, 0.2161], ["H", "4c", 0.1977, 0.4216, 0.1311], ["H", "4c", 0.2158, 0.2166, 0.422], ["H", "4c", 0.2382, 0.0793, 0.8206], ["H", "4c", 0.3376, -0.025, 0.6037], ["H", "4c", 0.364, 0.2717, -0.0058], ["Fe", "2b", 0.5, 0.1516, 0.4154], ["C", "2a", 0, 0.0313, 0.9408], ["C", "2a", 0, 0.4457, 0.1379], ["C", "4c", 0.1122, 0.1329, 0.989], ["C", "4c", 0.1118, 0.3421, 0.089], ["C", "4c", 0.2276, 0.0076, 0.9281], ["O", "2b", 0.5, 0.1064, 0.7474], ["O", "2b", 0.5, 0.4506, 0.5696], ["O", "4c", 0.3897, 0.4596, 0.286], ["S", "2b", 0.5, 0.4102, 0.7236]], "relaxed_in": "r²SCAN+rVV10", "starting_structure": "a measured one from the Crystallography Open Database"}, "ground_state": {"method": "r²SCAN+rVV10", "program": "dft", "energy_above_hull_meV_per_atom": 163, "band_gap_eV": 1.32, "magnetic_order": "antiferromagnetic"}, "notes_on_the_results": {"notes": ["With 2% less and more volume (steps of 0.02 in ln V), and the shape and atoms relaxed, in the same magnetic order, the pressure changes by +0.72 and −0.65 GPa, which is a bulk modulus of 34.4 GPa. Each 1% of volume changes a by 0.10%, b by 0.46% and c by 0.44%.", "The r²SCAN+rVV10 gap changes by −12 meV when squeezed and by +12 meV when stretched, so dE/d ln V is 0.60 eV and dE/dP is −17.4 meV per GPa.", "The gap stays direct, so the least direct gap has nearly the same slope.", "The integral of the spin density's size, which is 0.14 μB per atom, changes by −0.02% when squeezed and by +0.02% when stretched, so d ln m/d ln V is 0.01.", "A slope of under 1 eV in the volume is within the method's error, so even its sign is unsure."]}, "run_times": {"this_property": ["r²SCAN+rVV10 relaxation in a fixed cell, 6 runs (112 atoms, 36 k-points, spin-polarised): from 1.9 min (5 steps) to 5.3 min (9 steps) on 16 vCPUs (AMD EPYC), summing to 20 min.", "r²SCAN+rVV10 single point with band energies, 3 runs (112 atoms, 36 k-points, bands at 42 k-points, spin-polarised): 1.9 to 2.9 min each on 16 vCPUs (AMD EPYC), summing to 6.9 min.", "Together these used 7.3 vCPU-hours."]}}